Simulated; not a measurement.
{"formula": "Li3GdAt6", "space_group": "C2", "property": "refractive index and optical absorption", "method": {"name": "r²SCAN+rVV10 by independent particles, moved to HSE06's gap, without excitons, local fields, phonons or spin–orbit coupling", "program": "dft", "known_error": "In our test on PbTe, whose gap spin–orbit coupling nearly closes, this method falsely made it a solar cell of 28% efficiency."}, "notes": ["In a magnet one shift for all transitions is crude, and those within an ion's own shell, which colour many such crystals, are missing. If p, d or f levels of At form a band edge, spin–orbit coupling mixes them, which can brighten a weak or forbidden transition, though not one that parity forbids. r²SCAN+rVV10 misplaces the f levels of Gd, so the transitions from or to them are unreliable.", "The onsets rest on HSE06's gap, which is too narrow in such halides, and leave out excitons, which lower a real edge and so take back part of that error. In our tests on five, that gap lay from 1.5 eV under the measured edge of absorption to 0.3 above it.", "The remaining notes are on the crystal's structure and ground state.", "Nearly all the compounds of At from which the hull is built are copies of like elements' compounds, so a missing competing phase is likelier than usual.", "Spin–orbit coupling, left out unless a result names it, is strong in At. In our r²SCAN tests it raised four astatides' formation energies by 0.2 eV per At atom, lowered KAtF₄'s by as much, and narrowed the astatides' gaps by up to 0.9 eV.", "The gap in r²SCAN+rVV10 is typically 20 to 30% too narrow, by our tests.", "With spin–orbit coupling a gap in r²SCAN+rVV10 is usually too narrow, so it needn't be nearer the real one than the gap without.", "r²SCAN+rVV10 can choose the wrong magnetic order, or give one to a crystal that really has none."], "caution": "Some of these results are doubtful; see the notes after them.", "structure": {"cell": {"a": 7.596, "b": 13.176, "c": 7.601, "beta": 109.09}, "sites": [["Li", "2a", 0, 0, 0], ["Li", "2a", 0, 0.3458, 0], ["Li", "2b", 0, 0.8275, 0.5], ["Gd", "2a", 0, 0.6761, 0], ["At", "4c", 0.2484, 0.845, 0.2578], ["At", "4c", 0.2413, 0.1782, 0.2492], ["At", "4c", 0.2521, 0.507, 0.2486]], "relaxed_in": "r²SCAN+rVV10", "starting_structure": "a guess, made by putting other elements into another crystal's structure, with its cell estimated from like compounds, by learned potentials and a fit to DFT's volumes"}, "values": {"refractive_index_at_long_wavelengths": 2.12, "electronic_permittivity": 4.49, "refractive_index_at_589_nm": 2.2, "refractive_index_at_589_nm_by_polarisation": {"at 9° from c": 2.19, "nearly perpendicular to the bc plane": 2.2, "along b": 2.21}, "birefringence_at_long_wavelengths": 0.013, "birefringence_at_589_nm": 0.017, "abbe_number": 19, "onset_of_direct_absorption_at_1_per_μm_eV": 3.52, "onset_above_band_gap_eV": 0.23, "onset_of_direct_absorption_at_10_per_μm_eV": 4.36, "direct_absorption_at_589_nm_per_μm": 0, "efficiency_of_an_ideal_solar_cell_0.5_μm_thick_by_direct_absorption_percent": 1.1}, "ground_state": {"method": "r²SCAN+rVV10", "program": "dft", "energy_above_hull_meV_per_atom": 2, "magnetic_order": "ferromagnetic", "kind_of_order_is_decided_in_this_method": false}, "notes_on_the_results": {"notes": ["Spin–orbit coupling takes much of r²SCAN+rVV10's gap, so this spectrum, which lacks it, may be far from the real one.", "Every transition is moved up by 1.17 eV, which makes the least direct gap 3.39 eV, as in HSE06. The band gap in HSE06 is 3.29 eV, and without phonons nothing is absorbed between the two.", "The transition across r²SCAN+rVV10's least direct gap, at Γ, is forbidden or nearly so: its Kane energy 2|p|²/m is under 0.01 eV. The first transition at that point whose mean Kane energy is 1 eV or more lies 0.86 eV higher.", "The polarisations' onsets lie close together: their spread, from where one reaches 1 per μm to where all do, is 0.03 eV.", "Up to 10 eV, the mean ε₂, smoothed by 0.1 eV, has peaks of 0.46 at 3.8 eV and 8.4 at 7.5 eV.", "Spin–orbit coupling, which is left out, narrows the band gap by an estimated 0.96 eV, and may move the onsets by as much. The Abbe number would be lower, with the edge so near to blue light. A solar cell's efficiency could be far from this one.", "The remaining notes are on the crystal's structure and ground state.", "The magnetic order is undecided, since the lowest states are too close to rank with confidence. The spins lie 7.6 Å or more apart and hardly couple, so they would be paramagnetic at all but the lowest temperatures."]}, "run_times": {"this_property": ["HSE06 single point with band energies (10 atoms, 3×3×3 k-mesh, bands at 6 k-points, spin-polarised): 2.1 min on 16 vCPUs (Intel Xeon).", "r²SCAN+rVV10 single point with independent-particle optics, 2 runs (10 atoms, 150 k-points, spin-polarised): 80 s (1 k-point for the optics, 33 empty bands) and 27 min (74 empty bands, k·p interpolation between the k-points) on 16 vCPUs.", "Together these used 8.2 vCPU-hours."]}}